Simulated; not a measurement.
{"material": "amorphous SiO₂/largely crystalline HfO₂ with an oxide layer of 75% Na and 25% Dy", "family": "dipole layers between amorphous silica and largely crystalline hafnia", "design": {"dopant": "Na", "codopant": "Dy", "share": 25}, "added_cations_1e14_per_cm2": {"Dy": 1.81, "Na": 5.44}, "method": "Learned potentials made this structure. NEP89 quenched the two films, and PET-MAD relaxed them, and then, with every mass set to 25 u, melted the middle of the stack at 5000 K, held it at 3200 K for 4.5 ps, cooled it to 1400 K in 9 ps and then to 100 K, and relaxed it. r²SCAN in our DFT code at 500 eV (PAW, Γ point, dipole correction) then relaxed it for up to 12 steps, towards 0.12 eV/Å. Atoms tagged 0 stayed where the potentials put them, and those tagged 2 moved as one body. The undoped stacks' and crystalline oxides' values were calculated beforehand in our DFT code, with the same PAW files. A threshold shift is the vacuum step of a blank, which is the same stack with a layer of HfO₂, less this stack's. The learned potential is poor for open 4f shells, so it melted Y in place of Dy, and only the DFT relaxation tells the two apart. There Dy is trivalent, with its 4f electrons held in the core, so their levels are left out of the gap.", "check_against_measurements": "This method missed its check: for six elements, differences between mean shifts were 0.32 V off, where 0.25 was allowed and predicting no change gives 0.44. That supports a large change's direction, and not its size. The other quantities are unchecked. Measured with Dy alone, in other stacks: about −0.25 V from a 1 nm cap, of which an unknown share reached the interface (Van Elshocht et al., Journal of Vacuum Science and Technology B 27, 209, 2009). No measured shift was compared for Na.", "limits": "There is no silicon channel, gate metal or fixed charge, and the layer was put at the interface by hand. The potentials have no explicit long-range electrostatics. PET-MAD's energies favour large dipoles more than r²SCAN's do, so it probably exaggerates differences between layers. The slab's free faces can set its gap. The melt's height is fixed by an assumed volume for each oxide, which the added thickness mostly repeats.", "note": "This is one small glass. Its step scatters from glass to glass by 0.6 to 1.2 V, depending on the layer, so only the mean of many is a prediction. A state's shares are as our DFT code divides it among the atoms, and another division would give other shares.", "caution": "Some of these results are doubtful; see the notes after them.", "zero_of_the_shifts": "The blank only adds HfO₂ to HfO₂, which should shift nothing, yet its vacuum step lies 0.26 ± 0.05 V from that of the stack with no layer, for an unknown cause. So the zero of these shifts is unsure by about that much, and those from the blank were mostly more negative than the measured ones.", "threshold_shift_of_all_cells_V": {"mean": -1.34, "standard_error": 0.082, "cells": 127, "mean_from_the_stack_with_no_layer": -1.087}, "r2SCAN": {"vacuum_step_hafnia_less_silica_eV": 0.633, "slab_gap_eV": 3.692, "highest_filled_state_shares": {"O": 0.95, "Si": 0.0, "Hf": 0.05, "Dy": 0.0, "Na": 0.0}, "lowest_empty_state_shares": {"O": 0.66, "Si": 0.27, "Hf": 0.0, "Dy": 0.0, "Na": 0.07}, "threshold_shift_V": -1.087, "largest_force_left_eV_per_angstrom": 0.133, "dopants": {"Dy": {"effective_coordination_number": 5.25, "oxygen_bond_angstrom": 2.261, "share_of_its_oxygens_on_Si": 0.56, "share_of_its_oxygens_on_Hf": 0.67}, "Na": {"effective_coordination_number": 4.74, "oxygen_bond_angstrom": 2.479, "share_of_its_oxygens_on_Si": 0.81, "share_of_its_oxygens_on_Hf": 0.41}}, "Si_O_Si_bridges": 38, "oxygens_on_one_Si": 20, "O_O_bonds": 0}, "structure_from_the_learned_potentials": {"cell_angstrom": [10.5, 10.5, 29.0], "elements": "O O Si Si Si O O O Si O O Si O O Si O Si O Si Si O O O O O Si O Si O O O O Si O Si Si O O Si O O O O Si O O O O O O Si O O Si O O O O O O Si O Si O Si Si O O O Si Si O O O O O O O Hf O O Hf O Hf O Hf Hf O Hf O Hf Hf O O Hf O O O Hf O O O O O O Hf O O Hf O O Hf O O Hf O Hf O Hf O Hf Hf Hf O Hf O Hf O O O Hf O O O O O O O O O Hf O O Hf O Dy Na Na Na O Na Na O O Na O O Dy", "tags": "11100011100110011011101000011110000000100010011110101111001111101011100022111121112122111221121122212221122111211111211112212211121212112211111211111111111111", "positions_angstrom": [[5.204, 9.56, 11.088], [9.145, 0.914, 10.868], [0.797, 6.475, 11.259], [5.177, 0.056, 7.066], [10.236, 8.836, 7.452], [8.065, 0.122, 8.765], [5.191, 2.607, 13.05], [4.196, 6.66, 18.239], [7.826, 1.377, 11.823], [1.141, 4.42, 7.845], [4.697, 5.555, 5.885], [2.661, 5.816, 13.187], [0.423, 10.5, 13.138], [2.021, 5.082, 5.48], [1.091, 3.98, 6.279], [1.424, 7.88, 11.762], [9.413, 6.43, 14.732], [6.965, 6.523, 7.028], [9.078, 10.072, 9.92], [4.867, 4.968, 9.711], [1.184, 6.283, 9.692], [5.476, 10.496, 8.629], [8.017, 6.811, 9.383], [4.266, 1.364, 6.666], [8.49, 2.088, 7.036], [3.159, 6.142, 6.011], [2.283, 10.496, 5.695], [5.332, 0.355, 10.188], [3.641, 6.294, 11.962], [1.646, 1.032, 11.001], [5.362, 6.361, 10.365], [9.384, 10.019, 6.656], [2.674, 8.983, 6.209], [4.204, 9.258, 6.786], [2.622, 1.268, 6.679], [8.585, 3.684, 6.692], [8.774, 4.814, 7.873], [2.877, 6.382, 7.598], [2.596, 0.501, 9.763], [6.706, 0.15, 6.459], [2.934, 7.616, 5.327], [1.292, 8.655, 7.04], [2.828, 9.426, 9.914], [8.154, 0.487, 7.187], [1.854, 2.555, 6.1], [8.529, 8.906, 10.904], [3.256, 4.705, 9.525], [7.711, 0.626, 13.177], [5.443, 3.758, 10.636], [9.471, 7.399, 7.259], [6.074, 3.594, 12.191], [7.084, 4.106, 6.101], [7.241, 6.979, 11.914], [1.792, 0.67, 12.63], [6.604, 1.191, 10.698], [5.139, 7.862, 12.879], [10.009, 3.853, 5.846], [5.543, 4.683, 8.249], [3.31, 4.732, 14.165], [9.702, 6.454, 11.283], [8.388, 7.274, 10.878], [5.906, 5.086, 12.779], [4.061, 8.249, 18.49], [2.164, 1.002, 8.239], [5.636, 6.531, 12.075], [2.068, 5.464, 8.661], [1.371, 5.319, 12.264], [3.988, 1.301, 10.178], [7.629, 3.047, 11.931], [8.352, 6.4, 7.891], [6.032, 5.204, 6.775], [10.206, 9.215, 9.032], [9.215, 3.354, 22.028], [1.709, 10.214, 21.41], [9.239, 1.67, 19.873], [0.418, 3.506, 18.226], [2.819, 9.818, 12.899], [7.108, 6.29, 17.905], [3.152, 8.615, 21.858], [9.73, 7.675, 13.746], [7.356, 4.464, 19.971], [6.067, 6.617, 19.469], [9.794, 8.698, 23.673], [5.698, 3.645, 20.803], [1.74, 1.619, 23.335], [2.921, 1.578, 21.672], [8.843, 3.462, 18.819], [4.869, 5.659, 20.838], [5.485, 2.125, 17.609], [3.969, 3.396, 21.824], [8.526, 1.435, 21.824], [0.128, 8.538, 17.181], [9.032, 9.717, 17.422], [6.65, 4.77, 22.569], [5.893, 10.198, 20.612], [2.403, 7.105, 14.182], [9.606, 7.048, 21.787], [7.052, 7.761, 23.6], [5.777, 6.634, 22.648], [4.889, 0.627, 19.031], [9.72, 10.189, 21.533], [1.345, 3.57, 21.535], [1.821, 8.666, 23.488], [6.575, 1.876, 21.019], [8.823, 4.42, 17.022], [0.466, 6.941, 23.248], [1.563, 6.83, 21.55], [3.172, 1.92, 17.212], [9.534, 10.193, 19.338], [2.298, 5.199, 19.785], [1.732, 5.045, 23.558], [2.802, 0.32, 18.343], [2.321, 4.48, 16.784], [5.431, 3.903, 16.273], [0.942, 8.67, 13.729], [4.644, 3.478, 19.039], [8.56, 5.258, 21.789], [1.038, 6.641, 17.759], [2.48, 3.548, 18.6], [5.624, 8.564, 18.909], [0.604, 6.491, 19.779], [2.863, 5.191, 21.849], [0.352, 3.403, 23.229], [3.087, 8.714, 19.721], [8.222, 8.557, 22.195], [9.736, 1.438, 23.516], [3.572, 8.475, 11.6], [9.695, 5.162, 19.962], [7.399, 2.32, 17.936], [7.219, 10.351, 22.192], [0.268, 5.026, 16.77], [9.756, 5.228, 23.569], [0.91, 10.311, 18.235], [5.236, 8.406, 21.411], [7.282, 6.915, 21.116], [1.186, 9.052, 15.624], [3.782, 6.781, 22.91], [4.148, 0.038, 22.096], [5.368, 1.153, 15.875], [7.74, 9.507, 19.96], [6.856, 5.349, 16.17], [2.437, 1.784, 19.726], [7.987, 5.733, 14.566], [0.528, 10.288, 23.122], [3.562, 9.136, 17.238], [3.575, 6.16, 16.039], [3.104, 3.072, 11.528], [7.632, 1.287, 15.259], [7.371, 3.011, 9.453], [5.561, 6.744, 15.714], [7.1, 9.052, 12.859], [7.212, 8.511, 17.228], [2.416, 1.878, 13.446], [0.113, 5.311, 14.817], [4.31, 9.609, 15.046], [9.488, 7.054, 16.271], [10.305, 8.257, 19.326], [3.958, 2.673, 14.836]]}, "structure_after_r2SCAN": {"cell_angstrom": [10.5, 10.5, 29.0], "elements": "O O Si Si Si O O O Si O O Si O O Si O Si O Si Si O O O O O Si O Si O O O O Si O Si Si O O Si O O O O Si O O O O O O Si O O Si O O O O O O Si O Si O Si Si O O O Si Si O O O O O O O Hf O O Hf O Hf O Hf Hf O Hf O Hf Hf O O Hf O O O Hf O O O O O O Hf O O Hf O O Hf O O Hf O Hf O Hf O Hf Hf Hf O Hf O Hf O O O Hf O O O O O O O O O Hf O O Hf O Dy Na Na Na O Na Na O O Na O O Dy", "tags": "11100011100110011011101000011110000000100010011110101111001111101011100022111121112122111221121122212221122111211111211112212211121212112211111211111111111111", "positions_angstrom": [[5.065, 9.372, 11.01], [9.035, 0.872, 10.936], [0.648, 6.442, 11.213], [5.177, 0.056, 7.066], [10.236, 8.836, 7.452], [8.065, 0.122, 8.765], [4.967, 2.552, 12.996], [3.526, 6.742, 18.188], [7.708, 1.255, 11.938], [1.141, 4.42, 7.845], [4.697, 5.555, 5.885], [2.388, 5.81, 13.139], [0.241, 10.427, 13.09], [2.021, 5.082, 5.48], [1.091, 3.98, 6.279], [1.151, 7.878, 11.747], [8.83, 6.671, 14.713], [6.965, 6.523, 7.028], [9.05, 10.054, 9.94], [4.83, 4.873, 9.694], [1.169, 6.273, 9.679], [5.476, 10.496, 8.629], [7.886, 6.861, 9.329], [4.266, 1.364, 6.666], [8.49, 2.088, 7.036], [3.159, 6.142, 6.011], [2.283, 10.496, 5.695], [5.247, 0.224, 10.21], [3.281, 6.303, 11.871], [1.507, 0.931, 10.944], [5.237, 6.266, 10.394], [9.384, 10.019, 6.656], [2.674, 8.983, 6.209], [4.204, 9.258, 6.786], [2.622, 1.268, 6.679], [8.585, 3.684, 6.692], [8.774, 4.814, 7.873], [2.877, 6.382, 7.598], [2.511, 0.407, 9.754], [6.706, 0.15, 6.459], [2.934, 7.616, 5.327], [1.292, 8.655, 7.04], [2.691, 9.326, 9.872], [8.154, 0.487, 7.187], [1.854, 2.555, 6.1], [8.469, 8.878, 10.883], [3.222, 4.63, 9.488], [7.594, 0.534, 13.312], [5.414, 3.636, 10.571], [9.471, 7.399, 7.259], [5.926, 3.491, 12.168], [7.084, 4.106, 6.101], [7.168, 6.929, 11.879], [1.619, 0.572, 12.584], [6.508, 1.016, 10.806], [4.985, 7.717, 12.846], [10.009, 3.853, 5.846], [5.543, 4.683, 8.249], [3.014, 4.694, 14.094], [9.561, 6.348, 11.125], [8.292, 7.262, 10.83], [5.722, 5.002, 12.705], [3.375, 8.326, 18.497], [2.164, 1.002, 8.239], [5.606, 6.473, 12.039], [2.068, 5.464, 8.661], [1.082, 5.277, 12.272], [3.903, 1.168, 10.224], [7.482, 2.927, 12.01], [8.352, 6.4, 7.891], [6.032, 5.204, 6.775], [10.206, 9.215, 9.032], [8.474, 3.467, 22.048], [0.968, 10.328, 21.429], [8.545, 1.827, 19.908], [-0.211, 3.553, 18.277], [2.652, 9.758, 12.891], [6.528, 6.358, 17.987], [2.411, 8.728, 21.878], [9.285, 7.77, 13.591], [6.645, 4.572, 20.022], [5.367, 6.648, 19.472], [9.053, 8.812, 23.693], [4.999, 3.762, 20.896], [0.999, 1.733, 23.354], [2.18, 1.692, 21.691], [8.21, 3.616, 18.862], [4.133, 5.765, 20.871], [4.853, 2.243, 17.681], [3.228, 3.51, 21.844], [7.786, 1.549, 21.843], [-0.624, 8.676, 17.154], [8.332, 9.982, 17.399], [5.91, 4.884, 22.588], [5.178, 10.299, 20.626], [2.131, 7.083, 14.162], [8.865, 7.162, 21.807], [6.312, 7.875, 23.619], [5.036, 6.748, 22.668], [4.243, 0.749, 19.013], [8.979, 10.303, 21.553], [0.604, 3.684, 21.554], [1.08, 8.78, 23.508], [5.831, 1.982, 21.044], [8.269, 4.573, 17.026], [-0.274, 7.054, 23.268], [0.822, 6.944, 21.569], [2.597, 2.04, 17.202], [8.853, 10.363, 19.334], [1.551, 5.338, 19.787], [0.992, 5.159, 23.577], [2.148, 0.442, 18.288], [1.752, 4.592, 16.868], [4.84, 4.18, 16.246], [0.597, 8.586, 13.733], [3.994, 3.632, 19.065], [7.819, 5.372, 21.809], [0.106, 6.713, 17.744], [1.859, 3.665, 18.681], [4.931, 8.615, 18.959], [-0.152, 6.641, 19.797], [2.123, 5.304, 21.869], [-0.389, 3.516, 23.248], [2.366, 8.748, 19.717], [7.482, 8.671, 22.214], [8.995, 1.551, 23.536], [3.387, 8.389, 11.604], [8.99, 5.277, 20.012], [6.758, 2.522, 17.957], [6.479, 10.465, 22.212], [-0.243, 5.02, 16.778], [9.015, 5.342, 23.589], [0.25, 10.422, 18.173], [4.496, 8.52, 21.431], [6.541, 7.049, 21.124], [0.59, 8.942, 15.639], [3.041, 6.895, 22.929], [3.407, 0.152, 22.116], [4.924, 1.262, 15.942], [7.029, 9.731, 19.926], [6.422, 5.513, 16.182], [1.794, 1.869, 19.721], [7.498, 5.802, 14.505], [-0.213, 10.401, 23.142], [2.955, 9.282, 17.266], [3.264, 6.011, 16.008], [2.934, 3.007, 11.481], [7.339, 1.062, 15.594], [7.47, 2.829, 9.583], [5.158, 6.969, 15.767], [7.05, 8.91, 13.051], [6.575, 8.572, 17.276], [2.175, 1.84, 13.356], [-0.396, 5.665, 14.922], [4.009, 9.421, 15.179], [8.537, 7.533, 16.09], [9.554, 8.41, 19.3], [3.678, 2.644, 14.733]]}, "notes_on_the_results": {"known_limit": "Where our DFT code holds a lanthanide's 4f shell in the core, it uses pslibrary's PAW files with an added f projector. That projector was set by agreement with VASP, so a repeat in VASP isn't wholly independent. "}, "run_times": ["melt and quench of 2 cells with the learned potential PET-MAD, 64 runs (158 atoms): 2,603 to 5,170 s each on 4 vCPUs (AMD EPYC, Intel Xeon).", "r²SCAN relaxation in our DFT code, 127 runs (158 atoms): 119 to 779 s each on 16 vCPUs (AMD EPYC, Intel Xeon).", "HSE06 single point in our DFT code, 4 runs (158 atoms): 431 to 1,361 s each on 16 vCPUs (AMD EPYC, Intel Xeon)."]}